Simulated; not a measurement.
{"formula": "Hf2ON2", "space_group": "P1", "property": "Bader charges", "method": {"name": "r²SCAN, with Bader's analysis of the density", "program": "our DFT code", "known_error": "In our tests on over 100 crystals, our DFT code's and VASP's mean charges of an element differed by 0.01 e in the median, and by about 0.3 e at most, in perchlorates, where our DFT code's match a calculation with all the electrons."}, "notes": ["Sites are numbered by element in the order of the structure's list, and are given only where an element's atoms differ by 0.05 e or more.", "A Bader charge is not an oxidation state: in a salt it's usually smaller, and in an alloy it also counts how the atoms share the space.", "Our own script averages the atoms' charges, and gives any maximum of the density on a bond between two like atoms of a non-metal or metalloid to those atoms.", "The values leave out spin–orbit coupling.", "The remaining notes are on the crystal's structure and ground state.", "The gap in r²SCAN is typically 20 to 30% too narrow, by our tests."], "values": {"mean_charges_e": {"Hf": 2.51, "O": -1.42, "N": -1.8}, "charges_of_unlike_sites_e": {"Hf1": 2.52, "Hf2": 2.5, "Hf3": 2.51, "Hf4": 2.46, "Hf5": 2.5, "Hf6": 2.49, "Hf7": 2.51, "Hf8": 2.53, "Hf9": 2.5, "Hf10": 2.53, "Hf11": 2.51, "Hf12": 2.55, "Hf13": 2.54, "Hf14": 2.5, "Hf15": 2.56, "Hf16": 2.49}, "mean_basin_volumes_Å3": {"Hf": 10.7, "O": 13.0, "N": 14.5}}, "structure": {"cell": {"a": 8.692, "b": 8.697, "c": 8.7, "alpha": 109.37, "beta": 109.34, "gamma": 109.49}, "sites": [["Hf", "1a", 0, 0, 0], ["Hf", "1a", 0.0036, 0.5179, 0.5026], ["Hf", "1a", 0.0266, 0.2865, 0.7394], ["Hf", "1a", 0.2073, 0.7483, 0.9542], ["Hf", "1a", 0.2368, 0.9644, 0.6989], ["Hf", "1a", 0.2468, 0.4747, 0.213], ["Hf", "1a", 0.279, 0.247, 0.5212], ["Hf", "1a", 0.4467, 0.2072, 0.2286], ["Hf", "1a", 0.479, 0.4891, 0.9697], ["Hf", "1a", 0.4891, 0.9888, 0.4798], ["Hf", "1a", 0.5254, 0.7816, 0.7427], ["Hf", "1a", 0.7127, 0.758, 0.4595], ["Hf", "1a", 0.7366, 0.0313, 0.2706], ["Hf", "1a", 0.75, 0.5363, 0.786], ["Hf", "1a", 0.7831, 0.2551, 0.0304], ["Hf", "1a", 0.9613, 0.7106, 0.2399], ["O", "1a", 0.0248, 0.2603, 0.4729], ["O", "1a", 0.515, 0.4667, 0.23], ["O", "1a", 0.5309, 0.0499, 0.7612], ["O", "1a", 0.538, 0.2717, 0.5233], ["O", "1a", 0.7207, 0.2741, 0.2524], ["O", "1a", 0.7272, 0.7713, 0.2166], ["O", "1a", 0.771, 0.7657, 0.7174], ["O", "1a", 0.9739, 0.2244, 0.9381], ["N", "1a", 0.0355, 0.5057, 0.2595], ["N", "1a", 0.2217, 0.2407, 0.2615], ["N", "1a", 0.2239, 0.9655, 0.4418], ["N", "1a", 0.2326, 0.0178, 0.9558], ["N", "1a", 0.2501, 0.2285, 0.7573], ["N", "1a", 0.2671, 0.5458, 0.0071], ["N", "1a", 0.267, 0.7297, 0.7269], ["N", "1a", 0.4518, 0.7269, 0.4587], ["N", "1a", 0.4635, 0.9605, 0.219], ["N", "1a", 0.485, 0.5335, 0.7479], ["N", "1a", 0.7155, 0.449, 0.977], ["N", "1a", 0.7526, 0.9892, 0.0236], ["N", "1a", 0.7698, 0.0327, 0.5356], ["N", "1a", 0.9418, 0.483, 0.71], ["N", "1a", 0.9563, 0.7381, 0.5003], ["N", "1a", 0.9999, 0.7732, 0.0325]], "relaxed_in": "r²SCAN", "starting_structure": "a calculated one from the Materials Project"}, "ground_state": {"method": "r²SCAN", "program": "our DFT code", "energy_above_hull_meV_per_atom": 1, "magnetic_order": "none"}, "run_times": {"this_property": ["Our DFT code, r²SCAN single point with Bader charges (40 atoms, 96 k-points): 1.9 min on 16 vCPUs (AMD EPYC)."]}}